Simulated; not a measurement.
{"formula": "CaCuSi4O10", "space_group": "P4/ncc", "property": "Bader charges", "method": {"name": "r²SCAN+U (U = 3 eV on Cu), with Bader's analysis of the density", "program": "our DFT code", "known_error": "In our tests on over 100 crystals, our DFT code's and VASP's mean charges of an element differed by 0.01 e in the median, and by about 0.3 e at most, in perchlorates, where our DFT code's match a calculation with all the electrons."}, "notes": ["Sites are numbered by element in the order of the structure's list, and are given only where an element's atoms differ by 0.05 e or more.", "A Bader charge is not an oxidation state: in a salt it's usually smaller, and in an alloy it also counts how the atoms share the space.", "Our own script averages the atoms' charges, and gives any maximum of the density on a bond between two like atoms of a non-metal or metalloid to those atoms.", "The remaining notes are on the crystal's structure and ground state.", "In our tests on ten oxides and oxychlorides of divalent Cu, the gap in r²SCAN with a U missed measured ones by 0.4 eV on average, and was from 1.0 too narrow to 0.4 too wide.", "r²SCAN+U can choose the wrong magnetic order, or give one to a crystal that really has none."], "caution": "The crystal's structure or ground state is in some doubt; see the notes after the results.", "structure": {"origin_choice": 2, "cell": {"a": 7.312, "c": 15.147}, "sites": [["Ca", "4b", 0.75, 0.25, 0], ["Cu", "4c", 0.25, 0.25, 0.0817], ["Si", "16g", 0.0022, 0.0734, 0.3531], ["O", "8f", 0.5392, 0.4608, 0.25], ["O", "16g", 0.0027, 0.707, 0.6258], ["O", "16g", 0.0063, 0.1485, 0.0816]], "relaxed_in": "r²SCAN+U (U = 3 eV on Cu)", "starting_structure": "a measured one from the Crystallography Open Database"}, "values": {"mean_charges_e": {"Ca": 1.66, "Cu": 1.27, "Si": 3.35, "O": -1.63}, "charges_of_unlike_sites_e": {"O1": -1.7, "O2": -1.7, "O3": -1.53}, "mean_basin_volumes_Å3": {"Ca": 12.0, "Cu": 13.1, "Si": 2.7, "O": 16.5}}, "ground_state": {"method": "r²SCAN+U", "program": "our DFT code", "energy_above_hull_meV_per_atom": 7, "magnetic_order": "ferromagnetic", "kind_of_order_is_decided_in_this_method": false}, "notes_on_the_results": {"notes": ["The remaining notes are on the crystal's structure and ground state.", "The magnetic order is undecided, since the lowest states are too close to rank with confidence."]}, "run_times": {"this_property": ["Our DFT code, r²SCAN+U single point with Bader charges (64 atoms, 75 k-points, spin-polarised): 1.8 min on 16 vCPUs (AMD EPYC)."]}}